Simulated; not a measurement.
{"formula": "Sr2CoMoO6", "space_group": "Fm-3m", "property": "band gap", "method": {"name": "HSE06, without phonons or spin–orbit coupling", "program": "dft", "known_error": "In our tests on 44 magnetic insulators of 3d metals, HSE06 missed the measured gap, mostly an edge of absorption, by 0.7 eV on average, and was usually too wide."}, "notes": ["Whether the gap is direct is judged in the zone of the magnetic cell, which is twice as large as the crystal's primitive cell and folds its bands.", "The remaining notes are on the crystal's structure and ground state.", "r²SCAN+U can choose the wrong magnetic order, or give one to a crystal that really has none."], "caution": "The crystal's structure or ground state is in some doubt; see the notes after the results.", "values": {"band_gap_eV": 2.26, "gap_type": "indirect", "least_direct_gap_eV": 2.49, "sizes_of_the_largest_moments_within_atomic_spheres_μB": {"Co": 2.62}}, "structure": {"cell": {"a": 7.918}, "sites": [["Sr", "8c", 0.25, 0.25, 0.25], ["Co", "4a", 0, 0, 0], ["Mo", "4b", 0.5, 0.5, 0.5], ["O", "24e", 0.259, 0, 0]], "relaxed_in": "r²SCAN+U (U = 2.3 eV on Co and 2.7 eV on Mo)", "starting_structure": "a calculated one from the Materials Project"}, "ground_state": {"method": "r²SCAN+U", "program": "dft", "energy_above_hull_meV_per_atom": 9, "band_gap_eV": 1.71, "magnetic_order": "antiferromagnetic"}, "notes_on_the_results": {"notes": ["The remaining notes are on the crystal's structure and ground state.", "The crystal lies 9 meV per atom above another structure of this formula, one from the Materials Project in space group I4/m."]}, "run_times": {"this_property": ["HSE06 single point with band energies (20 atoms, 30 k-points, bands at 2 k-points, spin-polarised): 11 min on 16 vCPUs (AMD EPYC)."]}}